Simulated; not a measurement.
{"formula": "YCuZnAs2", "space_group": "P3m1", "property": "lattice thermal conductivity", "of": {"temperature_K": 300}, "method": {"name": "the phonons' Boltzmann equation with three-phonon, four-phonon and isotope scattering, and wave-like tunnelling between branches, on forces from r²SCAN", "program": "The DFT code, phono3py 4.13 and FourPhonon 1.3, with our own scripts for the force constants", "known_error": "In our test of r²SCAN near 300 K on 44 crystals that are bonded in three dimensions, it lay typically 13% above single crystals' measured values and 50% above polycrystals', and one in ten was off by a factor of 2."}, "notes": ["The crystal is taken as perfectly ordered, and any mixing of its elements on one kind of site, as in a solid solution, would usually lower the conductivity, and greatly if their masses differ widely.", "The conductivity is a mean over directions, for the perfect lattice as it is at 0 K, whether or not that survives to this temperature.", "The force constants were fitted to the forces in 166 randomly displaced supercells, with Born charges found by perturbation theory with r²SCAN.", "The strongest bonds set the cubic forces' share, which says little of a loosely held atom.", "The carriers' medians are weighted by the heat that each mode carries, and that of the free path needn't be the product of the other two. These medians follow whichever modes still carry the heat, so more scattering can raise them.", "The carriers' speed along a direction is only its part that way, and the figures that name no direction are of the mean.", "Branches are counted from the lowest at each wavevector.", "The phonons' mesh has 2,601 wavevectors, and a listed mode's share of the heat is that of all its equivalent wavevectors together. The modes nearest Γ also stand for the longer waves that the mesh misses, so their shares, and those of the lowest frequencies, depend on the mesh. The four-phonon rates are sampled at random, so the lifetime and share of a mode that is scattered mostly that way can be far off.", "Tunnelling between branches is in the conductivity, and is left out of the shares of the heat and of the medians.", "An element's sites are numbered in the order in which the structure lists them.", "Wavevectors q are in the reciprocal axes of the conventional cell."], "caution": "The crystal's structure or ground state is in some doubt; see the notes after the results.", "structure": {"cell": {"a": 4.092, "c": 6.717}, "sites": [["Y", "1a", 0, 0, 0], ["Cu", "1b", "1/3", "2/3", 0.3427], ["Zn", "1c", "2/3", "1/3", 0.6059], ["As", "1b", "1/3", "2/3", 0.731], ["As", "1c", "2/3", "1/3", 0.2377]], "relaxed_in": "r²SCAN", "starting_structure": "a calculated one from the Materials Project"}, "values": {"conductivity_W_per_m_K": 3.2, "conductivity_by_axis_W_per_m_K": {"a": 4.1, "b": 4.1, "c": 1.5}, "isotopically_pure_conductivity_W_per_m_K": 3.2, "conductivity_in_100_nm_grains_W_per_m_K": 2.3, "conductivity_by_axis_within_one_100_nm_grain_W_per_m_K": {"a": 2.9, "b": 2.9, "c": 1.1}, "frequency_below_which_heat_is_carried_in_100_nm_grains_cm-1": {"50%": 54, "90%": 122}, "percent_of_heat_by_the_lowest_three_branches_in_100_nm_grains": 82, "lattice_thermal_diffusivity_mm2_per_s": 1.6, "isochoric_heat_capacity_MJ_per_m3_K": 2.03, "heat_carriers": {"median_free_path_nm": 30, "median_speed_km_per_s": 2.5, "median_lifetime_ps": 11, "percent_of_heat_capacity_that_carries_half_the_heat": 0.97}, "heat_carriers_along_the_best_direction": {"median_speed_km_per_s": 2.0, "median_lifetime_ps": 11, "percent_of_heat_capacity_that_carries_half_the_heat": 0.62}, "heat_carriers_along_the_worst_direction": {"median_speed_km_per_s": 1.8, "median_lifetime_ps": 12, "percent_of_heat_capacity_that_carries_half_the_heat": 0.23}, "frequency_below_which_heat_is_carried_cm-1": {"50%": 45, "90%": 90}, "percent_of_heat_by_frequency_cm-1": {"0 to 20": 11, "20 to 40": 31, "40 to 60": 31, "60 to 80": 15, "80 to 100": 3, "100 to 120": 2, "120 to 140": 2, "over 140": 5}, "percent_of_heat_by_branch": {"1": 30, "2": 36, "3": 22, "4": 2, "5": 2, "6": 1, "7 to 15": 7}, "modes_that_carry_the_most_heat": [{"branch": 3, "at": "q = (1/17, 0, 0)", "equivalent_wavevectors": 6, "frequency_cm-1": 28, "speed_km_per_s": 5.0, "lifetime_ps": 48, "percent_of_heat": 6.8}, {"branch": 2, "at": "q = (1/17, 0, 0)", "equivalent_wavevectors": 6, "frequency_cm-1": 17, "speed_km_per_s": 2.9, "lifetime_ps": 96, "percent_of_heat": 4.7}, {"branch": 1, "at": "q = (1/17, 0, 0)", "equivalent_wavevectors": 6, "frequency_cm-1": 10, "speed_km_per_s": 2.1, "lifetime_ps": 88, "percent_of_heat": 2.1}, {"branch": 3, "at": "q = (1/17, 1/17, 0)", "equivalent_wavevectors": 6, "frequency_cm-1": 47, "speed_km_per_s": 4.6, "lifetime_ps": 20, "percent_of_heat": 1.8}, {"branch": 2, "at": "q = (1/17, 1/17, 1/9)", "equivalent_wavevectors": 12, "frequency_cm-1": 30, "speed_km_per_s": 2.9, "lifetime_ps": 23, "percent_of_heat": 1.6}, {"branch": 2, "at": "q = (1/17, 0, 1/9)", "equivalent_wavevectors": 6, "frequency_cm-1": 23, "speed_km_per_s": 2.9, "lifetime_ps": 37, "percent_of_heat": 1.6}, {"branch": 2, "at": "q = (0, 1/17, 1/9)", "equivalent_wavevectors": 6, "frequency_cm-1": 23, "speed_km_per_s": 2.8, "lifetime_ps": 40, "percent_of_heat": 1.6}, {"branch": 1, "at": "q = (0, 1/17, 1/9)", "equivalent_wavevectors": 6, "frequency_cm-1": 20, "speed_km_per_s": 2.7, "lifetime_ps": 40, "percent_of_heat": 1.5}], "heat_capacity_weighted_anharmonic_linewidth_percent_of_frequency": 3.7, "cubic_forces_at_classical_thermal_displacements_percent_of_harmonic": 22, "four_phonon_percent_of_heat_carrying_phonons_scattering": 19, "tunnelling_percent_of_conductivity": 5}, "ground_state": {"method": "r²SCAN", "program": "dft", "energy_above_hull_meV_per_atom": 9, "magnetic_order": "none"}, "notes_on_the_results": {"notes": ["The conductivity would be 24% higher without four-phonon scattering, and 1% lower in the relaxation-time approximation.", "Our own correction for the longest sound waves, which phono3py's mesh samples poorly, gives 10% of the conductivity.", "The grains' walls are taken to scatter every phonon. The conductivity in grains includes 0.16 W/(m K) of tunnelling, which was calculated again with the walls' scattering added to the modes' widths. The values by axis within one grain include tunnelling.", "Tunnelling isn't calculated again for the mean values without four-phonon scattering and with one isotope of each element, but is held at 0.16 W/(m K).", "By the fitted force constants, the lowest optical mode at Γ is 65 cm⁻¹, moving the atoms mostly perpendicular to c, with 36% of its kinetic energy on As (21% on As1 and 15% on As2), 34% on Zn and 28% on Cu; and the lowest mode of the waves that double the cell, at A, is 19 cm⁻¹, moving the atoms mostly perpendicular to c, with 40% of its kinetic energy on As (22% on As2 and 19% on As1), 21% on Y, 20% on Cu and 18% on Zn. Under 40 cm⁻¹ the fit can be off by tens of cm⁻¹, and can hide a weak instability. A mode can be low because its atoms are heavy, so these shares needn't show which atom is held most loosely.", "A separate calculation of its harmonic spectrum, by frozen waves, found no imaginary mode at its own wavevectors.", "The remaining notes are on the crystal's structure and ground state.", "In r²SCAN, a gap as narrow as this crystal's is often half the real one, or less."]}, "run_times": {"this_property": ["Drawing of randomly displaced supercells: 1 s on 4 vCPUs (AMD EPYC).", "r²SCAN single point, 170 runs: from 8 s (20 atoms, 48 k-points) to 55 s (30 atoms, 100 k-points) on 16 vCPUs (AMD EPYC), summing to 52 min.", "r²SCAN DFPT permittivity and Born charges with their ground state (5 atoms, 450 k-points, 1,536-point k-mesh for the density and further k-points of its own for the field's response): 94 s on 16 vCPUs (AMD EPYC).", "phono3py and FourPhonon, phonon Boltzmann transport with three-phonon scattering and randomly sampled four-phonon processes, after a fit of force constants to given forces (5 atoms, 2,601 three-phonon q-points): 4.7 min on 16 vCPUs (AMD EPYC).", "Together these used 16 vCPU-hours."]}}